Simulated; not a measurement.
{"series": "O, at the dangling bond that H123 leaves in a stack of SiO₂ on Si(110), and in stacks of the same bonding, by the channel's share of Ge", "what_changes": "the channel's share of Ge", "about": "These values are gathered from the members' own records, and the series may have further members that aren't given here. A pair of members is compared in the methods that have both. The methods disagree on it if two put it in opposite orders, each by more than any stated margin, and it's otherwise too close to tell if one is within that margin. Signs are counted likewise. A percentage is null where the mean size is within the margin. Agreement between methods doesn't show that they're right.", "quantities": [{"quantity": "the binding energy against the free atoms or radicals, in eV, with the Fermi level at mid-gap in the material that each member names", "methods_and_checks": [{"for": ["0%: a dangling bond on Si, backed by two O and one Si, with Si"], "about": "Plane-wave PAW DFT, with waves that fade out about a cutoff of 510 eV and end at 561, the one k-point (¼, ¼, ¼) and 0.01 eV of Gaussian smearing. The meta-GGA r²SCAN and the screened hybrid HSE06 each relaxed all the atoms, at a fixed lattice. The learned potential PET-MAD proposed the forms. Each defect is in its lowest held charge, and a group such as OH is whole unless a note says otherwise. A layer's band edges are calculated apart, in the same functional on a k-mesh, and lined up by the potential at its inner atoms. They are the bulk material's, and lack a thin layer's confinement, though a monolayer's are those of the lone sheet. A crystal's have r²SCAN's shift from spin–orbit coupling, which nothing else has, and a glass's lie in the tails of its bands. Against 10 measured activation energies of H₂'s reaction with dangling bonds and of the H's loss, with zero-point terms, HSE06 was 0.35 eV off on average (16% of their size). That missed our marks, but beat predicting no change between like cases. The others' mean misses were: HISS 0.36 eV (17%), r²SCAN 0.39 eV (18%). At the Si and Ge of a channel, its barriers counted from H₂ in the gas were on average 0.33 eV too low (21%), and its energies to free an H atom 0.48 eV too high (18%). Some of the measured barriers count from H₂ dissolved in the oxide, which could move that first error by 0.1 eV (6%) either way. Those are all in Si, SiGe, SiC or SiO₂, and no other material's, passivant's or step's energy was checked. r²SCAN's anharmonic X–H stretches were on average 2.6% from 12 measured ones, some of them on free surfaces. That failed our check, as it did no better between like cases than predicting no change. Against 10 measured levels of dangling bonds at Si and SiC under SiO₂, HSE06 was 0.58 eV off on average (28% of the gap). That failed our check, as it did no better between like cases than predicting no change. On Si its +1/0 levels were on average 0.31 eV too low (28%), and its 0/−1 levels 0.13 eV too high (12%). On SiC those of a C adatom over a second-layer C, which may not be the measured centre, were 2.01 eV too high (62%). Against 46 measured levels of main-group defects in bulk crystals, placed in the middle of such stacks' channels, HSE06 gave a value for 43, and was 0.13 eV off on average (7% of the gap). That missed our marks, but beat predicting no change between like cases. Against 24 measured levels of transition metals placed likewise, HSE06 was 0.18 eV off on average (13% of the gap). That passed our check. Against 9 measured levels in insulators, which are less surely assigned, HSE06 gave a value for 7, and was 0.54 eV off on average (8% of the insulator's calculated gap), mostly too low. That missed our marks, but beat predicting no change between like cases. Against 36 measured valence offsets at insulators, HSE06 was 0.73 eV off on average (36% of their size), mostly too low. That missed our marks, but beat predicting no change between like cases. HSE06's isotropic hyperfine couplings were a median of 22% from 9 measured ones. That missed our marks, but beat predicting no change between like cases. For SiO₂ on Si(110), the HSE06 barrier for holes from Si into amorphous SiO₂, as a mean over its interfaces, is 0.91 eV (20%) under the median of 4 laboratories' measurements. For SiO₂ on Si(110), the HSE06 barrier for electrons from the valence edge of Si into amorphous SiO₂, as a mean over its interfaces, is 0.33 eV (8%) under the median of 2 laboratories' measurements."}, {"for": ["25%: a dangling bond on Si, backed by two O and one Si, with Si₀.₇₅Ge₀.₂₅"], "about": "Plane-wave PAW DFT, with waves that fade out about a cutoff of 510 eV and end at 561, the one k-point (¼, ¼, ¼) and 0.01 eV of Gaussian smearing. The meta-GGA r²SCAN and the screened hybrid HSE06 each relaxed all the atoms, at a fixed lattice. The learned potential PET-MAD proposed the forms. Each defect is in its lowest held charge, and a group such as OH is whole unless a note says otherwise. A layer's band edges are calculated apart, in the same functional on a k-mesh, and lined up by the potential at its inner atoms. They are the bulk material's, and lack a thin layer's confinement, though a monolayer's are those of the lone sheet. A crystal's have r²SCAN's shift from spin–orbit coupling, which nothing else has, and a glass's lie in the tails of its bands. Against 10 measured activation energies of H₂'s reaction with dangling bonds and of the H's loss, with zero-point terms, HSE06 was 0.35 eV off on average (16% of their size). That missed our marks, but beat predicting no change between like cases. The others' mean misses were: HISS 0.36 eV (17%), r²SCAN 0.39 eV (18%). At the Si and Ge of a channel, its barriers counted from H₂ in the gas were on average 0.33 eV too low (21%), and its energies to free an H atom 0.48 eV too high (18%). Some of the measured barriers count from H₂ dissolved in the oxide, which could move that first error by 0.1 eV (6%) either way. Those are all in Si, SiGe, SiC or SiO₂, and no other material's, passivant's or step's energy was checked. r²SCAN's anharmonic X–H stretches were on average 2.6% from 12 measured ones, some of them on free surfaces. That failed our check, as it did no better between like cases than predicting no change. Against 10 measured levels of dangling bonds at Si and SiC under SiO₂, HSE06 was 0.58 eV off on average (28% of the gap). That failed our check, as it did no better between like cases than predicting no change. On Si its +1/0 levels were on average 0.31 eV too low (28%), and its 0/−1 levels 0.13 eV too high (12%). On SiC those of a C adatom over a second-layer C, which may not be the measured centre, were 2.01 eV too high (62%). Against 46 measured levels of main-group defects in bulk crystals, placed in the middle of such stacks' channels, HSE06 gave a value for 43, and was 0.13 eV off on average (7% of the gap). That missed our marks, but beat predicting no change between like cases. Against 24 measured levels of transition metals placed likewise, HSE06 was 0.18 eV off on average (13% of the gap). That passed our check. Against 9 measured levels in insulators, which are less surely assigned, HSE06 gave a value for 7, and was 0.54 eV off on average (8% of the insulator's calculated gap), mostly too low. That missed our marks, but beat predicting no change between like cases. Against 36 measured valence offsets at insulators, HSE06 was 0.73 eV off on average (36% of their size), mostly too low. That missed our marks, but beat predicting no change between like cases. HSE06's isotropic hyperfine couplings were a median of 22% from 9 measured ones. That missed our marks, but beat predicting no change between like cases."}], "members": [{"member": "0%: a dangling bond on Si, backed by two O and one Si, with Si", "note": "At mid-gap HSE06 has the charge +1 when bare, and −1 with the passivant. The stack was built round an H atom at this site, so a larger passivant may have less room than one that was there as the insulator grew. In HSE06 the passivant isn't only a cap, as it also bonds to other atoms: in charge −1, Si130. Such a charge's energies aren't those of one bond.", "HSE06": 7.38, "HISS": 7.45, "r²SCAN": 7.74}, {"member": "25%: a dangling bond on Si, backed by two O and one Si, with Si₀.₇₅Ge₀.₂₅", "note": "At mid-gap HSE06 has the charge 0 when bare, and −1 with the passivant. The stack was built round an H atom at this site, so a larger passivant may have less room than one that was there as the insulator grew. In HSE06 the passivant isn't only a cap, as it also bonds to other atoms: in charge −1, Si130. Such a charge's energies aren't those of one bond.", "HSE06": 7.6, "HISS": 7.71, "r²SCAN": 7.9}], "agreement": {"margin": 0.05, "all methods": {"on_each_member's_sign": {"agree": 2, "disagree": 0}, "on_each_pair's_order": {"agree": 1, "disagree": 0}}, "HISS against HSE06": {"on_each_member's_sign": {"agree": 2, "disagree": 0}, "on_each_pair's_order": {"agree": 1, "disagree": 0}, "mean_difference": 0.09, "mean_absolute_difference_as_percent_of_the_mean_size": 1.2, "mean_absolute_difference_in_changes_between_members_as_percent_of_their_mean_size": 18.2}, "r²SCAN against HSE06": {"on_each_member's_sign": {"agree": 2, "disagree": 0}, "on_each_pair's_order": {"agree": 1, "disagree": 0}, "mean_difference": 0.33, "mean_absolute_difference_as_percent_of_the_mean_size": 4.4, "mean_absolute_difference_in_changes_between_members_as_percent_of_their_mean_size": 27.3}}}, {"quantity": "the energy that passivation takes up, in eV, with atoms exchanged with their elements and the Fermi level at mid-gap in the material that each member names", "methods_and_checks": [{"for": ["0%: a dangling bond on Si, backed by two O and one Si, with Si"], "about": "Plane-wave PAW DFT, with waves that fade out about a cutoff of 510 eV and end at 561, the one k-point (¼, ¼, ¼) and 0.01 eV of Gaussian smearing. The meta-GGA r²SCAN and the screened hybrid HSE06 each relaxed all the atoms, at a fixed lattice. The learned potential PET-MAD proposed the forms. Each defect is in its lowest held charge, and a group such as OH is whole unless a note says otherwise. A layer's band edges are calculated apart, in the same functional on a k-mesh, and lined up by the potential at its inner atoms. They are the bulk material's, and lack a thin layer's confinement, though a monolayer's are those of the lone sheet. A crystal's have r²SCAN's shift from spin–orbit coupling, which nothing else has, and a glass's lie in the tails of its bands. Against 10 measured activation energies of H₂'s reaction with dangling bonds and of the H's loss, with zero-point terms, HSE06 was 0.35 eV off on average (16% of their size). That missed our marks, but beat predicting no change between like cases. The others' mean misses were: HISS 0.36 eV (17%), r²SCAN 0.39 eV (18%). At the Si and Ge of a channel, its barriers counted from H₂ in the gas were on average 0.33 eV too low (21%), and its energies to free an H atom 0.48 eV too high (18%). Some of the measured barriers count from H₂ dissolved in the oxide, which could move that first error by 0.1 eV (6%) either way. Those are all in Si, SiGe, SiC or SiO₂, and no other material's, passivant's or step's energy was checked. r²SCAN's anharmonic X–H stretches were on average 2.6% from 12 measured ones, some of them on free surfaces. That failed our check, as it did no better between like cases than predicting no change. Against 10 measured levels of dangling bonds at Si and SiC under SiO₂, HSE06 was 0.58 eV off on average (28% of the gap). That failed our check, as it did no better between like cases than predicting no change. On Si its +1/0 levels were on average 0.31 eV too low (28%), and its 0/−1 levels 0.13 eV too high (12%). On SiC those of a C adatom over a second-layer C, which may not be the measured centre, were 2.01 eV too high (62%). Against 46 measured levels of main-group defects in bulk crystals, placed in the middle of such stacks' channels, HSE06 gave a value for 43, and was 0.13 eV off on average (7% of the gap). That missed our marks, but beat predicting no change between like cases. Against 24 measured levels of transition metals placed likewise, HSE06 was 0.18 eV off on average (13% of the gap). That passed our check. Against 9 measured levels in insulators, which are less surely assigned, HSE06 gave a value for 7, and was 0.54 eV off on average (8% of the insulator's calculated gap), mostly too low. That missed our marks, but beat predicting no change between like cases. Against 36 measured valence offsets at insulators, HSE06 was 0.73 eV off on average (36% of their size), mostly too low. That missed our marks, but beat predicting no change between like cases. HSE06's isotropic hyperfine couplings were a median of 22% from 9 measured ones. That missed our marks, but beat predicting no change between like cases. For SiO₂ on Si(110), the HSE06 barrier for holes from Si into amorphous SiO₂, as a mean over its interfaces, is 0.91 eV (20%) under the median of 4 laboratories' measurements. For SiO₂ on Si(110), the HSE06 barrier for electrons from the valence edge of Si into amorphous SiO₂, as a mean over its interfaces, is 0.33 eV (8%) under the median of 2 laboratories' measurements."}, {"for": ["25%: a dangling bond on Si, backed by two O and one Si, with Si₀.₇₅Ge₀.₂₅"], "about": "Plane-wave PAW DFT, with waves that fade out about a cutoff of 510 eV and end at 561, the one k-point (¼, ¼, ¼) and 0.01 eV of Gaussian smearing. The meta-GGA r²SCAN and the screened hybrid HSE06 each relaxed all the atoms, at a fixed lattice. The learned potential PET-MAD proposed the forms. Each defect is in its lowest held charge, and a group such as OH is whole unless a note says otherwise. A layer's band edges are calculated apart, in the same functional on a k-mesh, and lined up by the potential at its inner atoms. They are the bulk material's, and lack a thin layer's confinement, though a monolayer's are those of the lone sheet. A crystal's have r²SCAN's shift from spin–orbit coupling, which nothing else has, and a glass's lie in the tails of its bands. Against 10 measured activation energies of H₂'s reaction with dangling bonds and of the H's loss, with zero-point terms, HSE06 was 0.35 eV off on average (16% of their size). That missed our marks, but beat predicting no change between like cases. The others' mean misses were: HISS 0.36 eV (17%), r²SCAN 0.39 eV (18%). At the Si and Ge of a channel, its barriers counted from H₂ in the gas were on average 0.33 eV too low (21%), and its energies to free an H atom 0.48 eV too high (18%). Some of the measured barriers count from H₂ dissolved in the oxide, which could move that first error by 0.1 eV (6%) either way. Those are all in Si, SiGe, SiC or SiO₂, and no other material's, passivant's or step's energy was checked. r²SCAN's anharmonic X–H stretches were on average 2.6% from 12 measured ones, some of them on free surfaces. That failed our check, as it did no better between like cases than predicting no change. Against 10 measured levels of dangling bonds at Si and SiC under SiO₂, HSE06 was 0.58 eV off on average (28% of the gap). That failed our check, as it did no better between like cases than predicting no change. On Si its +1/0 levels were on average 0.31 eV too low (28%), and its 0/−1 levels 0.13 eV too high (12%). On SiC those of a C adatom over a second-layer C, which may not be the measured centre, were 2.01 eV too high (62%). Against 46 measured levels of main-group defects in bulk crystals, placed in the middle of such stacks' channels, HSE06 gave a value for 43, and was 0.13 eV off on average (7% of the gap). That missed our marks, but beat predicting no change between like cases. Against 24 measured levels of transition metals placed likewise, HSE06 was 0.18 eV off on average (13% of the gap). That passed our check. Against 9 measured levels in insulators, which are less surely assigned, HSE06 gave a value for 7, and was 0.54 eV off on average (8% of the insulator's calculated gap), mostly too low. That missed our marks, but beat predicting no change between like cases. Against 36 measured valence offsets at insulators, HSE06 was 0.73 eV off on average (36% of their size), mostly too low. That missed our marks, but beat predicting no change between like cases. HSE06's isotropic hyperfine couplings were a median of 22% from 9 measured ones. That missed our marks, but beat predicting no change between like cases."}], "members": [{"member": "0%: a dangling bond on Si, backed by two O and one Si, with Si", "note": "At mid-gap HSE06 has the charge +1 when bare, and −1 with the passivant. The stack was built round an H atom at this site, so a larger passivant may have less room than one that was there as the insulator grew. In HSE06 the passivant isn't only a cap, as it also bonds to other atoms: in charge −1, Si130. Such a charge's energies aren't those of one bond.", "HSE06": -4.66, "HISS": -4.92, "r²SCAN": -4.91}, {"member": "25%: a dangling bond on Si, backed by two O and one Si, with Si₀.₇₅Ge₀.₂₅", "note": "At mid-gap HSE06 has the charge 0 when bare, and −1 with the passivant. The stack was built round an H atom at this site, so a larger passivant may have less room than one that was there as the insulator grew. In HSE06 the passivant isn't only a cap, as it also bonds to other atoms: in charge −1, Si130. Such a charge's energies aren't those of one bond.", "HSE06": -4.89, "HISS": -5.18, "r²SCAN": -5.07}], "agreement": {"margin": 0.05, "all methods": {"on_each_member's_sign": {"agree": 2, "disagree": 0}, "on_each_pair's_order": {"agree": 1, "disagree": 0}}, "HISS against HSE06": {"on_each_member's_sign": {"agree": 2, "disagree": 0}, "on_each_pair's_order": {"agree": 1, "disagree": 0}, "mean_difference": -0.275, "mean_absolute_difference_as_percent_of_the_mean_size": 5.8, "mean_absolute_difference_in_changes_between_members_as_percent_of_their_mean_size": 13.0}, "r²SCAN against HSE06": {"on_each_member's_sign": {"agree": 2, "disagree": 0}, "on_each_pair's_order": {"agree": 1, "disagree": 0}, "mean_difference": -0.215, "mean_absolute_difference_as_percent_of_the_mean_size": 4.5, "mean_absolute_difference_in_changes_between_members_as_percent_of_their_mean_size": 30.4}}}]}